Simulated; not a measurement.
{"formula": "As2Te3", "space_group": "C2/m", "property": "a dopant's or impurity's charge states, levels and formation energy", "of": {"defect": "Ir on As's site", "site": ["As", "4i", 0.2951, 0, 0.8586]}, "series": ["Guests on As's site in As2Te3 (C2/m)", "Ir on As's site in different crystals"], "results": {"r²SCAN+rVV10": {"method": {"name": "r²SCAN+rVV10 supercell at one k-point, searched from several starting structures in PBEsol, corrected for its size, and set against HSE06's band edges, with the energies of the states that are stable or nearly so from a larger supercell of 100 atoms at four k-points", "program": "VASP 6.6.1 for the supercells and the alignment of the band edges, and our DFT code for the host's permittivities, gap in HSE06 and competing phases, with our own scripts for the search, the relaxations and the size correction", "known_error": "As it's run here, against 33 measured levels of 4d and 5d metals on a site (21 in Si or Ge), this method was 0.18 eV off on average, or 14% of the gap (35% at worst), and mostly too high, where guessing mid-gap is 26% off. Any that it didn't find in the gap (5) count as at its edge. That passed our mark. For impurities of all sorts it missed our pass mark in Ge, since it lacked over a fifth of the levels and it often mistook the change from one guest to another: 29 levels were 24% of the gap off on average, and mostly too high. The tests of the method as it's run here weren't blind: the calculation, and our rules for which values count, were refined after results on those cases had been seen, though nothing was fitted to them. Formation energies were checked only for 8 interstitial 3d metals in Si, and were 0.43 eV (16%) from measured ones on average, and mostly too low.", "formation_energies": "They are VASP's, all raised by 0.05 eV, which is our DFT code's difference from it on single points at a charge of 0, each with its own elements. That is because VASP's PAW files here are lighter."}, "values": {"host_band_gap_in_HSE06_eV": 0.76, "stable_charges": [0], "transition_levels": [], "formation_energy_with_fermi_level_at_valence_band_top_eV": {"0": 1.08, "-2": 2.67}, "formation_energy_with_fermi_level_in_mid_gap_eV": 1.08, "growth_for_these_energies": {"favours_the_defect": "most", "chemical_potentials_from_elements_at_0_K_eV": {"Ir": -1.91, "As": -0.02}, "in_equilibrium_with": ["elemental Te", "solid IrAs₃ from the Materials Project"]}}, "bader_charges": {"method": "Bader's partition of r²SCAN+rVV10's density in our DFT code, on VASP's structures and spins, in units of e. They are usually much smaller than formal charges.", "by_the_cell's_charge": {"0": {"guest": -0.3, "atom_that_it_replaces": 0.23, "nearest_neighbours": [{"element": "Te", "count": 6, "mean_charge": -0.01, "in_the_perfect_crystal": -0.12}]}}}, "second_code": {"method": "Our DFT code repeated the stable states in r²SCAN+rVV10 as single points on VASP's structures and spins, with its own PAW files and its own energies of the elements. It then searched each for a lower electronic state, with the spin free and the atoms held. The structures, the band edges, any change in a larger supercell and any hydrogen-like estimate are taken from the first calculation, so those aren't checked.", "formation_energy_from_the_elements_in_mid_gap": {"VASP_eV": -0.86, "dft_eV": -0.81, "difference_as_percent": 6.0}, "search_by_charge": {"0": "It found no state more than 0.05 eV lower."}}}, "HSE06": {"method": {"name": "HSE06 supercell at one k-point, with the atoms relaxed from where r²SCAN+rVV10 left them after a search in PBEsol, and corrected for its size, with r²SCAN+rVV10's changes of energy in a larger supercell of 100 atoms at four k-points", "program": "Our DFT code, after the semilocal runs in VASP 6.6.1, with our own scripts for the search, the relaxations and the size correction", "known_error": "As it's run here, against 33 measured levels of 4d and 5d metals on a site (21 in Si or Ge), this method was 0.12 eV off on average, or 10% of the gap (32% at worst), and mostly too high, where guessing mid-gap is 26% off. Any that it didn't find in the gap (6) count as at its edge. That passed our mark. For impurities of all sorts it missed our pass mark in Ge, since it lacked over a fifth of the levels and it often mistook the change from one guest to another: 30 levels were 24% of the gap off on average, and mostly too high. The tests of the method as it's run here weren't blind: the calculation, and our rules for which values count, were refined after results on those cases had been seen, though nothing was fitted to them."}, "values": {"host_band_gap_eV": 0.73, "stable_charges": [0], "transition_levels": []}}, "DD-RSH-CAM": {"method": {"name": "DD-RSH-CAM supercell at one k-point, with the atoms relaxed from where r²SCAN+rVV10 left them after a search in PBEsol, and corrected for its size, with r²SCAN+rVV10's changes of energy in a larger supercell of 100 atoms at four k-points", "program": "Our DFT code, after the semilocal runs in VASP 6.6.1, with our own scripts for the search, the relaxations and the size correction", "known_error": "As it's run here, against 31 measured levels of 4d and 5d metals on a site (21 in Si or Ge), this method was 0.17 eV off on average, or 13% of the gap (32% at worst), and mostly too high, where guessing mid-gap is 25% off. Any that it didn't find in the gap (6) count as at its edge. That passed our mark. It gave no value for 2 more. For impurities of all sorts it missed our pass mark in Ge, since it lacked over a fifth of the levels and it often mistook the change from one guest to another: 30 levels were 23% of the gap off on average, and mostly too high. The tests of the method as it's run here weren't blind: the calculation, and our rules for which values count, were refined after results on those cases had been seen, though nothing was fitted to them."}, "values": {"host_band_gap_eV": 0.61, "stable_charges": [0], "transition_levels": []}}}, "formation_energy_from_the_elements_in_mid_gap": {"about": "The guest comes from its element at 0 K, and any atom that it replaces returns to its own, so no compound limits their chemical potentials. The Fermi level is in the middle of HSE06's gap, and each method has its own lowest charge there. The elements have r²SCAN's structures and magnetic orders in each method, but for weak moments and moves worth under 0.05 eV, and any change that r²SCAN found in a larger supercell is added in each. Unless it's noted otherwise, the r²SCAN and rev-vdW-DF2 values are VASP's, shifted by our DFT code's difference from it on single points in r²SCAN. The HSE06 value comes from the same code and supercells as its levels, with no dispersion forces. The rev-vdW-DF2 value comes from single points in VASP on r²SCAN's structures and spins, at each charge within 0.5 eV of the lowest in r²SCAN. HSE06's and rev-vdW-DF2's formation energies haven't been checked against measurements. HSE06's value rests on elemental Ir, and a hybrid is poorly suited to a metal with partly filled d bands.", "r²SCAN+rVV10": {"program": "VASP, shifted towards our DFT code", "charge": 0, "energy_eV": -0.81}, "HSE06": {"program": "our DFT code", "charge": 0, "energy_eV": -1.32, "by_charge_with_fermi_level_at_valence_band_top_eV": {"0": -1.32}}, "rev-vdW-DF2": {"program": "VASP, shifted towards our DFT code", "charge": 0, "energy_eV": -0.46}, "agreement": {"on_the_sign": "they agree", "spread_eV": 0.86, "spread_as_percent_of_the_mean_size": 100}}, "explaining_quantities": {"about": "These are for the first supercell, and the charges that came out stable, except those whose energy is only an estimate. Each functional relaxes from the last one's structure, and stops once it's predicted to gain under 8 meV more (16 in r²SCAN, after its first step), so distances may be a few hundredths of an Å off its own minimum, or still the last one's. One k-point can split bonds that should be equal, by as much as 6% for a soft centre in a narrow gap, and so a splitting of that size doesn't show a real distortion. A guest's move off its site may be false too. Orbitals are Kohn–Sham ones at the supercell's one k-point, which misses the band edges, and count from that functional's own valence-band top with no correction for the cell's charge, so they aren't transition levels. The nearest atoms needn't all be bonded.", "host_band_edges_on_r²SCAN+rVV10's_structure_with_the_mean_potentials_aligned": {"r²SCAN+rVV10": {"valence_band_top_eV": 0.0, "conduction_band_bottom_eV": 0.52}, "HSE06": {"valence_band_top_eV": -0.15, "conduction_band_bottom_eV": 0.61}}, "host_static_permittivity_in_r²SCAN_principal_values": [21.2, 119.8, 139.8], "r²SCAN+rVV10": {"moments_and_shares": "within VASP's atomic spheres", "nearest_atoms_of_the_replaced_atom_Å": {"Te": [2.73, 2.83, 2.83, 2.92, 2.92, 3.0]}, "by_charge": {"0": {"nearest_atoms_Å": {"Te": [2.66, 2.69, 2.69, 2.71, 2.71]}, "guest_off_its_site_Å": 0.17, "largest_move_of_a_host_atom_Å": 0.37, "the_cell's_moment_μB": 0, "highest_filled_orbital": {"eV": -0.1, "percent_on_the_guest": 5}, "lowest_empty_orbital": {"eV": 0.67, "percent_on_the_guest": 2}}}}, "HSE06": {"moments_and_shares": "Hirshfeld's and Voronoi's, in our DFT code", "nearest_atoms_of_the_replaced_atom_Å": {"Te": [2.7, 2.82, 2.82, 2.91, 2.92, 2.99]}, "by_charge": {"0": {"nearest_atoms_Å": {"Te": [2.65, 2.68, 2.68, 2.69, 2.69]}, "guest_off_its_site_Å": 0.14, "largest_move_of_a_host_atom_Å": 0.45, "the_cell's_moment_μB": 0, "highest_filled_orbital": {"eV": -0.14, "percent_on_the_guest": 2}, "lowest_empty_orbital": {"eV": 0.95, "percent_on_the_guest": 1}}}}, "DD-RSH-CAM": {"moments_and_shares": "Hirshfeld's and Voronoi's, in our DFT code", "nearest_atoms_of_the_replaced_atom_Å": {"Te": [2.72, 2.82, 2.82, 2.93, 2.93, 2.99]}, "by_charge": {"0": {"nearest_atoms_Å": {"Te": [2.66, 2.68, 2.68, 2.7, 2.7]}, "guest_off_its_site_Å": 0.15, "largest_move_of_a_host_atom_Å": 0.41, "the_cell's_moment_μB": 0, "highest_filled_orbital": {"eV": -0.14, "percent_on_the_guest": 2}, "lowest_empty_orbital": {"eV": 0.81, "percent_on_the_guest": 1}}}}}, "structure": {"host": {"relaxed_in": "r²SCAN+rVV10", "relaxed_by": "our DFT code", "cell": {"a": 14.613, "b": 4.022, "c": 9.989, "beta": 94.73}, "sites": [["As", "4i", 0.1175, 0, 0.4386], ["As", "4i", 0.2951, 0, 0.8586], ["Te", "4i", 0.1283, 0, 0.9679], ["Te", "4i", 0.2785, 0, 0.3361], ["Te", "4i", 0.4653, 0, 0.7121]], "starting_structure": "a measured one from the Crystallography Open Database"}, "defect_in_r²SCAN+rVV10": {"supercell_vectors_Å": [[-0.856, 0.0, 9.952], [7.307, -10.054, 0.024], [7.307, 10.054, 0.024]], "the_16_nearest_atoms_from_the_guest_by_charge_Å": {"0": [["Te", 2.29, -0.01, -1.27], ["Te", -2.36, -0.01, 1.22], ["Te", -0.82, -1.91, -1.7], ["Te", -0.83, 1.9, -1.7], ["Te", 0.82, 1.86, 1.79], ["Te", 0.82, -1.87, 1.78], ["As", 1.56, 2.12, -2.84], ["As", 1.56, -2.13, -2.84], ["As", -1.64, 2.01, 3.0], ["As", -1.64, -2.01, 3.0], ["As", -0.04, 4.04, 0.17], ["As", -0.04, -4.05, 0.17], ["As", -2.49, 0.0, -4.16], ["Te", -2.57, 4.01, 1.2], ["Te", -2.57, -4.02, 1.2], ["Te", 2.64, 4.0, -1.22]]}}}, "notes": {"on all the methods": ["Charges from +2 to −2 were calculated, in a supercell of 50 atoms whose images lie 10.0 Å apart. There, at one mean-value k-point, away from Γ, VASP relaxed 92 defect structures with PBEsol, and then, with r²SCAN+rVV10, the best at each charge that the defect held. A relaxation stops, often at its first step in the second functional, once it is predicted to gain under 4 meV more in the first or 8 meV in the second (16 after its first step), and that gain is counted. One that runs out of steps may have up to 50 meV left. The size correction (after Kumagai and Oba) uses a static permittivity of 21 to 140 by axis. Of the structures in PBEsol, 24 began from random distortions on the reported site, at charges of 0 and −2, and two of these came to no usable end. Where PBEsol left other forms near the best there, the lowest few were relaxed in r²SCAN+rVV10 too. That stage found no clearly lower state that is counted. Since the first supercell's size can decide between close structures, one more of them, at a charge of 0, was relaxed in r²SCAN+rVV10 in a larger one too. No clearly lower state came of that. Each of two sites of As had its own search through the charges. The numbers here are for the site As2, on which the defect costs least in r²SCAN+rVV10, to within 0.1 eV, in mid-gap.", "The levels on the other site are only for information, and are from r²SCAN+rVV10's energies in the first supercell, counted from HSE06's valence-band top. On As1 it costs 0.65 eV more in mid-gap, and has (0/−2) unsettled at 0.09 eV. So a lower state on another site may have been missed.", "An electron that might trap itself beside it wasn't sought.", "Only the nearest neighbours are listed, so longer bonds may be left out.", "An element's sites are numbered in the order in which the structure lists them.", "Every value leaves out spin–orbit coupling, which in r²SCAN+rVV10 narrows the host's gap by 0.14 eV (26%). It is strong in the 5d shell of Ir, so any level or spin that involves that shell is less sure.", "The host was relaxed with its symmetry kept. On a coarser k-mesh that both codes took, VASP's gap with the supercell's PAW files differs from our DFT code's in HSE06 by −0.042 eV (−5.5%), and in DD-RSH-CAM by −0.019 eV (−3.1%). The conduction-band bottom is set by our DFT code's gap, so depths below it from VASP's cells would change by as much against VASP's own.", "DD-RSH-CAM's share of exact exchange comes from the electronic permittivity in r²SCAN, and wasn't made self-consistent. Fitted to the screening in the random-phase approximation on r²SCAN's bands, its inverse range is 1.20 Å⁻¹.", "The search can still miss a lower structure. In 91 settled defects of a random sample, twelve further random starting structures at each charge that they held lowered the least energy at some Fermi level by over 0.1 eV in 11, in r²SCAN's first supercell. The median of those falls was 0.4 eV (17% of the gap), and the largest 1.9 eV. Counting unstable charges too, 27 of 424 states fell by over 0.1 eV. This record's values include no such further random structures.", "To scale any error here, 0.1 eV is 13% of this crystal's gap in HSE06. The tests and other runs of ours that the methods' notes cite mostly used earlier builds of the programs."], "on r²SCAN+rVV10": ["Aligned by the mean electrostatic potential, HSE06's valence-band top lies 0.15 eV below r²SCAN+rVV10's, and its conduction-band bottom 0.09 eV above r²SCAN+rVV10's, whose gap is 0.52 eV with the supercell's settings. Unless it is said below, a deep level stays put while those edges move, so its depth changes by that edge's shift.", "With r²SCAN+rVV10, VASP also relaxed the states that are stable or nearly so in a larger supercell, of 100 atoms whose images lie 14.6 Å apart, and corrected them likewise. That changed their energies by +0.21 eV at 0 and +0.31 eV at −2. In that cell they and the perfect crystal were last relaxed with four k-points in place of one, which by itself changed their energies by up to 0.06 eV. The results include those changes, while the structures are the first cell's. Any other charge takes the change of the nearest one that was repeated. Counting from the valence-band top, the first cell alone gave (0/−2) unsettled at 0.75 eV. A still larger cell might move the formation energy by up to as much again, either way.", "The defect is neutral at every Fermi level, with no level in the gap. No negative state was found to be stable in the gap (though the crossing (0/−2) lies only 0.04 eV inside the conduction band).", "Where Ir has a partly filled d or f shell, its levels are less sure, since r²SCAN misplaces such a shell.", "The chemical potentials rest on energies at 0 K in r²SCAN+rVV10, by our DFT code, of the elements, the host and any competing phases, each relaxed within its symmetry and searched for lower magnetic states in small cells. Those phases were picked from lists of known and predicted crystals by earlier calculations and learned potentials' estimates, so one may have been missed. Unmeasured cells that seem to be only the host with a little of the guest weren't counted."], "on HSE06": ["Our DFT code then relaxed the perfect cell and two of the defect's structures in HSE06, on the same lattice but without dispersion forces. The perfect cell's atoms moved by up to 0.03 Å, which gained 0.08 eV, and the defect's structures were given the same moves beforehand. The valence-band top and the gap of 0.73 eV are HSE06's by our DFT code for the crystal's own cell, whose atoms were relaxed likewise, but on a k-mesh and with its symmetry kept. That narrowed the gap by 0.03 eV.", "At each structure's end our DFT code searched for a lower electronic state, with the net spin free. The atoms were held in that search, so it can miss a state that is lower only once they have moved. For the states that count it found none more than 0.03 eV lower.", "With r²SCAN+rVV10, VASP also relaxed the states that are stable or nearly so in a larger supercell, of 100 atoms whose images lie 14.6 Å apart, and corrected them likewise. That changed their energies by +0.21 eV at 0 and +0.31 eV at −2. In that cell they and the perfect crystal were last relaxed with four k-points in place of one, which by itself changed their energies by up to 0.06 eV. HSE06 wasn't run in that cell, and its energies at those charges are given the same changes. Any other charge takes the change of the nearest one that was repeated.", "The defect is neutral at every Fermi level, with no level found in the gap. No positive state was found to be stable in the gap. No negative state was found to be stable in the gap (though the crossing (0/−2) lies only 0.04 eV inside the conduction band).", "Counting from the valence-band top, the study from r²SCAN+rVV10's energies, in HSE06's gap of 0.76 eV on r²SCAN's structure, has no level in the gap.", "The defect's own relaxation in HSE06 gained 0.03 eV at 0 and 0.07 eV at −2.", "Where Ir has a partly filled d or f shell, its levels are less sure, since its starting structures and spins come from semilocal functionals, and a hybrid too can misplace such a shell."], "on DD-RSH-CAM": ["Our DFT code then relaxed the perfect cell and two of the defect's structures in DD-RSH-CAM, on the same lattice but without dispersion forces. The perfect cell's atoms moved by up to 0.02 Å, which gained 0.01 eV, and the defect's structures were given the same moves beforehand. The valence-band top and the gap of 0.60 eV are DD-RSH-CAM's by our DFT code for the crystal's own cell, whose atoms were relaxed likewise, but on a k-mesh and with its symmetry kept. That hardly changed the gap. DD-RSH-CAM's share of exact exchange falls from 100% at short range to 3% at long range, which is the inverse of the crystal's electronic permittivity, and is half way between at 0.4 Å.", "At each structure's end our DFT code searched for a lower electronic state, with the net spin free. The atoms were held in that search, so it can miss a state that is lower only once they have moved. For the states that count it found none more than 0.03 eV lower.", "With r²SCAN+rVV10, VASP also relaxed the states that are stable or nearly so in a larger supercell, of 100 atoms whose images lie 14.6 Å apart, and corrected them likewise. That changed their energies by +0.21 eV at 0 and +0.31 eV at −2. In that cell they and the perfect crystal were last relaxed with four k-points in place of one, which by itself changed their energies by up to 0.06 eV. DD-RSH-CAM wasn't run in that cell, and its energies at those charges are given the same changes. Any other charge takes the change of the nearest one that was repeated.", "The defect is neutral at every Fermi level, with no level found in the gap. No positive state was found to be stable in the gap. No negative state was found to be stable in the gap (though the crossing (0/−2) lies only 0.07 eV inside the conduction band).", "Counting from the valence-band top, the study from r²SCAN+rVV10's energies, in HSE06's gap of 0.8 eV, has no level in the gap.", "The defect's own relaxation in DD-RSH-CAM gained 0.03 eV at 0 and 0.06 eV at −2.", "Where Ir has a partly filled d or f shell, its levels are less sure, since its starting structures and spins come from semilocal functionals, and a hybrid too can misplace such a shell."]}, "run_times": ["HSE06 single point, with a search for lower states, in our DFT code (50 atoms): 313 s on 8 vCPUs (AMD EPYC).", "HSE06 relaxation, with a search for lower states, in our DFT code, 3 runs (50 atoms): 403 to 1,054 s each on 8 vCPUs (AMD EPYC, Intel Xeon).", "HSE06 band edges of the host in our DFT code, 2 runs (10 atoms): 56 to 106 s each on 16 vCPUs (Intel Xeon).", "HSE06 relaxation of the host's own cell in our DFT code (10 atoms): 131 s on 8 vCPUs (Intel Xeon).", "DD-RSH-CAM single point, with a search for lower states, in our DFT code (50 atoms): 713 s on 8 vCPUs (Intel Xeon).", "DD-RSH-CAM relaxation, with a search for lower states, in our DFT code, 3 runs (50 atoms): 795 to 1,073 s each on 8 vCPUs (Intel Xeon).", "DD-RSH-CAM band edges of the host in our DFT code, 2 runs (10 atoms): 115 to 121 s each on 16 vCPUs (Intel Xeon).", "DD-RSH-CAM relaxation of the host's own cell in our DFT code (10 atoms): 118 s on 8 vCPUs (Intel Xeon).", "HSE06 single point of a reference in our DFT code, 2 runs (1 to 2 atoms): 16 to 73 s each on 8 vCPUs (AMD EPYC, Intel Xeon).", "r²SCAN+rVV10 single point, with a search for lower states, in our DFT code, 2 runs (50 atoms): 133 to 211 s each on 8 vCPUs (Intel Xeon).", "r²SCAN+rVV10 single point of a reference in our DFT code, 2 runs (1 to 2 atoms): 6 to 10 s each on 8 vCPUs (AMD EPYC, Intel Xeon)."]}